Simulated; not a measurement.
{"formula": "Y10Ta4O25", "space_group": "Pm", "property": "orbital make-up of the electronic states", "method": {"name": "r²SCAN, with Löwdin's projections of the states", "program": "our DFT code", "known_error": "In our tests on 61 crystals, our DFT code and VASP agreed within 0.05 eV on a centre and 1 point on a share nine times in ten, but another choice of orbitals often changes a share by 10 to 60% of itself, and typically moves a centre by 0.1 eV, or by 0.3 for an early metal's d and 0.7 for a metal's p."}, "notes": ["Our DFT code projects the states on free atoms' orbitals, made orthogonal by Löwdin's method, and our own script averages over energy, so counts and shares are approximate.", "A shell's centre is the mean energy of the middle 80% of its filled states, over all its element's atoms, and its marks are the means around their 10% and 90% points. Its count includes its share of the bonds, so a formally empty shell has one too.", "What a shell has below the lowest energy that is counted, as in the 2s bands of N, O and F, is left out, so its count can be short.", "Energies are from the valence-band top, and states are counted down to −12 eV. A shell may have gaps between its marks, so its centre is a mean and needn't be a level. Weight in a distant band can pull a mark far out, and the centre too.", "The shares of the highest filled and the lowest empty state are means over any states that are degenerate with them. Those within 0.3 eV can differ, since a flatter band nearby can outweigh that state.", "The rest of the states lies in shells that aren't named, such as most elements' outer s, or in no orbital, as between the atoms. Most metals' empty p shells aren't projected on, so their neighbours' counts and shares take in part of that weight.", "The d shell of Y is wide enough to take in part of the neighbours' states, so its weight in the filled states can be too high.", "These states are calculated without spin–orbit coupling, which would split Ta 5d.", "The remaining notes are on the crystal's structure and ground state.", "In a wide-gap oxide of Ti, V, Nb, Ta, Mo or W, the gap in r²SCAN is typically 0 to 15% below the measured edge of absorption, by our tests."], "caution": "The crystal's structure or ground state is in some doubt; see the notes after the results.", "values": {"filled_shells": {"Y 4d": {"electrons_per_atom": 1.1, "centre_eV": -2.51, "lower_mark_eV": -4.2, "upper_mark_eV": -1.0}, "Ta 5d": {"electrons_per_atom": 2.3, "centre_eV": -4.05, "lower_mark_eV": -5.4, "upper_mark_eV": -2.0}, "O 2p": {"electrons_per_atom": 4.9, "centre_eV": -2.13, "lower_mark_eV": -4.4, "upper_mark_eV": -0.5}}, "shares_within_0.3_eV_of_the_valence_band_top_percent": {"O 2p": 95, "Y 4d": 2, "Ta 5d": 1, "the rest": 2}, "shares_within_0.3_eV_of_the_conduction_band_bottom_percent": {"Ta 5d": 80, "O 2p": 12, "Y 4d": 5, "the rest": 2}, "shares_of_the_highest_filled_state_percent": {"O 2p": 97, "Y 4d": 1, "the rest": 2}, "shares_of_the_lowest_empty_state_percent": {"Ta 5d": 83, "Y 4d": 9, "O 2p": 8}}, "structure": {"cell": {"a": 6.449, "b": 3.715, "c": 42.509, "beta": 92.95}, "sites": [["Y", "1a", 0, 0, 0], ["Y", "1a", 0.0293, 0, 0.2076], ["Y", "1a", 0.121, 0, 0.4256], ["Y", "1a", 0.1891, 0, 0.639], ["Y", "1a", 0.2788, 0, 0.8571], ["Y", "1a", 0.3323, 0, 0.0739], ["Y", "1a", 0.4021, 0, 0.2821], ["Y", "1a", 0.4703, 0, 0.4952], ["Y", "1a", 0.5586, 0, 0.7133], ["Y", "1a", 0.6244, 0, 0.9273], ["Y", "1a", 0.751, 0, 0.3513], ["Y", "1a", 0.8397, 0, 0.5694], ["Y", "1a", 0.9075, 0, 0.7829], ["Y", "1b", 0.1082, 0.5, 0.93], ["Y", "1b", 0.2348, 0.5, 0.3557], ["Y", "1b", 0.3909, 0.5, 0.787], ["Y", "1b", 0.5138, 0.5, 0.2124], ["Y", "1b", 0.6734, 0.5, 0.6433], ["Y", "1b", 0.829, 0.5, 0.0707], ["Y", "1b", 0.9546, 0.5, 0.4994], ["Ta", "1a", 0.6765, 0, 0.1428], ["Ta", "1b", 0.0351, 0.5, 0.7141], ["Ta", "1b", 0.1586, 0.5, 0.1393], ["Ta", "1b", 0.3163, 0.5, 0.5703], ["Ta", "1b", 0.4723, 0.5, 0.0025], ["Ta", "1b", 0.598, 0.5, 0.4265], ["Ta", "1b", 0.7543, 0.5, 0.858], ["Ta", "1b", 0.8813, 0.5, 0.2823], ["O", "1a", -0.0067, 0, 0.0528], ["O", "1a", -0.0261, 0, 0.1559], ["O", "1a", 0.0661, 0, 0.3739], ["O", "1a", 0.1329, 0, 0.4786], ["O", "1a", 0.2237, 0, 0.8053], ["O", "1a", 0.2437, 0, 0.5784], ["O", "1a", 0.2894, 0, 0.91], ["O", "1a", 0.3096, 0, 0.1343], ["O", "1a", 0.3373, 0, 0.2314], ["O", "1a", 0.3971, 0, 0.0099], ["O", "1a", 0.4128, 0, 0.3352], ["O", "1a", 0.5053, 0, 0.6615], ["O", "1a", 0.525, 0, 0.4345], ["O", "1a", 0.57, 0, 0.7663], ["O", "1a", 0.6521, 0, 0.0969], ["O", "1a", 0.6813, 0, 0.8658], ["O", "1a", 0.6705, 0, 0.1919], ["O", "1a", 0.7866, 0, 0.5176], ["O", "1a", 0.8118, 0, 0.2901], ["O", "1a", 0.8514, 0, 0.6224], ["O", "1a", 0.9434, 0, 0.9485], ["O", "1a", 0.9626, 0, 0.7222], ["O", "1b", 0.0086, 0.5, 0.5557], ["O", "1b", 0.0436, 0.5, 0.7623], ["O", "1b", 0.0531, 0.5, 0.8654], ["O", "1b", 0.0708, 0.5, 0.669], ["O", "1b", 0.1662, 0.5, 0.9865], ["O", "1b", 0.1972, 0.5, 0.0938], ["O", "1b", 0.1784, 0.5, 0.2894], ["O", "1b", 0.1988, 0.5, 0.1858], ["O", "1b", 0.29, 0.5, 0.4117], ["O", "1b", 0.3252, 0.5, 0.6186], ["O", "1b", 0.3337, 0.5, 0.7209], ["O", "1b", 0.3517, 0.5, 0.5251], ["O", "1b", 0.4464, 0.5, 0.8431], ["O", "1b", 0.486, 0.5, 0.0506], ["O", "1b", 0.5129, 0.5, 0.9572], ["O", "1b", 0.5538, 0.5, 0.1505], ["O", "1b", 0.5732, 0.5, 0.2685], ["O", "1b", 0.6059, 0.5, 0.4747], ["O", "1b", 0.6148, 0.5, 0.5769], ["O", "1b", 0.6348, 0.5, 0.3814], ["O", "1b", 0.7274, 0.5, 0.6995], ["O", "1b", 0.759, 0.5, 0.9061], ["O", "1b", 0.7726, 0.5, 0.0088], ["O", "1b", 0.7925, 0.5, 0.813], ["O", "1b", 0.8742, 0.5, 0.124], ["O", "1b", 0.8854, 0.5, 0.3305], ["O", "1b", 0.8965, 0.5, 0.4333], ["O", "1b", 0.9136, 0.5, 0.2364]], "relaxed_in": "r²SCAN", "starting_structure": "a calculated one from the Materials Project"}, "ground_state": {"method": "r²SCAN", "program": "our DFT code", "energy_above_hull_meV_per_atom": 47, "magnetic_order": "none"}, "notes_on_the_results": {"notes": ["The remaining notes are on the crystal's structure and ground state.", "The crystal's relaxation moved far from the starting structure."]}, "run_times": {"this_property": ["Our DFT code, r²SCAN single point with density of states (78 atoms, 84 k-points, 405-point k-mesh for the density of states): 24 min on 16 vCPUs (AMD EPYC)."]}}